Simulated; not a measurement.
{"material": "amorphous SiO₂/largely crystalline HfO₂ with an oxide layer of 75% Ho and 25% Nb", "family": "dipole layers between amorphous silica and largely crystalline hafnia", "design": {"dopant": "Nb", "codopant": "Ho", "share": 75}, "added_cations_1e14_per_cm2": {"Ho": 5.44, "Nb": 1.81}, "method": "Learned potentials made this structure. NEP89 quenched the two films, and PET-MAD relaxed them, and then, with every mass set to 25 u, melted the middle of the stack at 5000 K, held it at 3200 K for 4.5 ps, cooled it to 1400 K in 9 ps and then to 100 K, and relaxed it. r²SCAN in our DFT code at 500 eV (PAW, Γ point, dipole correction) then relaxed it for up to 12 steps, towards 0.12 eV/Å. Atoms tagged 0 stayed where the potentials put them, and those tagged 2 moved as one body. The undoped stacks' and crystalline oxides' values were calculated beforehand in our DFT code, with the same PAW files. A threshold shift is the vacuum step of a blank, which is the same stack with a layer of HfO₂, less this stack's. The learned potential is poor for open 4f shells, so it melted Y in place of Ho, and only the DFT relaxation tells the two apart. There Ho is trivalent, with its 4f electrons held in the core, so their levels are left out of the gap.", "check_against_measurements": "This method missed its check: for six elements, differences between mean shifts were 0.32 V off, where 0.25 was allowed and predicting no change gives 0.44. That supports a large change's direction, and not its size. The other quantities are unchecked. No measured shift was compared for Ho. No measured shift was compared for Nb.", "limits": "There is no silicon channel, gate metal or fixed charge, and the layer was put at the interface by hand. The potentials have no explicit long-range electrostatics. PET-MAD's energies favour large dipoles more than r²SCAN's do, so it probably exaggerates differences between layers. The slab's free faces can set its gap. The melt's height is fixed by an assumed volume for each oxide, which the added thickness mostly repeats.", "note": "This is one small glass. Its step scatters from glass to glass by 0.6 to 1.2 V, depending on the layer, so only the mean of many is a prediction. A state's shares are as our DFT code divides it among the atoms, and another division would give other shares.", "caution": "Some of these results are doubtful; see the notes after them.", "zero_of_the_shifts": "The blank only adds HfO₂ to HfO₂, which should shift nothing, yet its vacuum step lies 0.26 ± 0.05 V from that of the stack with no layer, for an unknown cause. So the zero of these shifts is unsure by about that much, and those from the blank were mostly more negative than the measured ones.", "threshold_shift_of_all_cells_V": {"mean": -0.393, "standard_error": 0.077, "cells": 127, "mean_from_the_stack_with_no_layer": -0.137}, "r2SCAN": {"vacuum_step_hafnia_less_silica_eV": -1.343, "slab_gap_eV": 3.422, "highest_filled_state_shares": {"O": 0.95, "Si": 0.02, "Hf": 0.0, "Ho": 0.03, "Nb": 0.0}, "lowest_empty_state_shares": {"O": 0.32, "Si": 0.03, "Hf": 0.0, "Ho": 0.01, "Nb": 0.65}, "threshold_shift_V": 0.076, "largest_force_left_eV_per_angstrom": 0.381, "dopants": {"Ho": {"effective_coordination_number": 5.1, "oxygen_bond_angstrom": 2.236, "share_of_its_oxygens_on_Si": 0.67, "share_of_its_oxygens_on_Hf": 0.37}, "Nb": {"effective_coordination_number": 4.54, "oxygen_bond_angstrom": 1.906, "share_of_its_oxygens_on_Si": 0.4, "share_of_its_oxygens_on_Hf": 0.5}}, "Si_O_Si_bridges": 37, "oxygens_on_one_Si": 21, "O_O_bonds": 0}, "structure_from_the_learned_potentials": {"cell_angstrom": [10.5, 10.5, 29.0], "elements": "O O Si O O O O O O Si Si O Si Si Si O O O Si O O O Si O O O Si Si O O Si O O O Si O Si O O Si O O O O O Si O Si O Si Si O O Si Si Si O O O O O Si O O O O Si Si O O O O Hf O O Hf Hf O O Hf O O O Hf O O O O O O O O O Hf O O O Hf Hf O O Hf O Hf O O Hf O Hf O Hf O O O Hf O Hf Hf O O O O O Hf Hf O Hf Hf Hf Hf O O O O O O Hf O O O O Hf O O Ho Nb Ho O O Ho O O O O O Ho Ho Nb O O O O O O Ho O", "tags": "0111101110000010111110111110000101101110001000100110001101101110110101012112212111112221121122221122211112222121211112222211211211111122112222221111111111111111111111", "positions_angstrom": [[4.499, 5.243, 7.898], [2.136, 2.8, 9.513], [6.315, 6.069, 13.795], [1.444, 8.817, 13.281], [1.244, 7.284, 11.084], [5.368, 9.921, 7.728], [9.994, 4.639, 15.448], [5.93, 8.819, 10.773], [8.443, 8.497, 11.612], [0.792, 3.009, 8.548], [7.914, 2.068, 6.274], [8.447, 5.785, 8.407], [2.76, 0.124, 5.534], [0.438, 2.083, 5.763], [7.751, 5.158, 9.831], [2.792, 8.955, 5.12], [1.974, 4.659, 11.35], [6.325, 5.93, 9.778], [1.444, 6.022, 12.006], [8.402, 0.027, 16.019], [6.62, 1.086, 17.817], [0.823, 3.657, 5.379], [4.368, 8.495, 10.555], [5.956, 1.223, 9.709], [6.82, 9.94, 13.102], [8.279, 1.253, 10.792], [2.947, 3.535, 10.706], [3.788, 9.513, 7.921], [1.086, 4.467, 7.829], [6.609, 2.054, 5.269], [2.963, 7.455, 5.951], [4.061, 6.979, 10.039], [4.731, 3.863, 5.644], [2.858, 6.58, 13.176], [4.787, 5.645, 9.454], [4.02, 1.155, 5.115], [3.417, 5.663, 14.515], [0.252, 0.517, 10.777], [3.679, 8.809, 11.99], [8.201, 5.135, 6.95], [9.337, 1.757, 5.521], [6.716, 5.608, 6.381], [9.737, 2.574, 12.293], [8.079, 3.522, 6.978], [2.84, 0.066, 7.153], [6.01, 0.874, 8.143], [7.266, 3.548, 9.815], [5.057, 2.26, 5.801], [9.622, 5.495, 6.18], [9.848, 1.824, 10.85], [6.938, 2.166, 10.58], [3.342, 8.028, 7.428], [1.396, 0.926, 5.073], [5.08, 5.308, 6.368], [0.404, 9.198, 14.494], [9.104, 3.35, 15.966], [7.493, 1.018, 7.464], [3.568, 2.556, 11.892], [7.7, 5.84, 14.559], [1.676, 6.366, 5.968], [4.278, 4.325, 10.237], [2.973, 8.268, 13.283], [10.062, 2.856, 9.582], [4.261, 6.503, 5.57], [3.609, 9.5, 9.529], [10.13, 7.961, 15.078], [0.707, 5.04, 6.317], [6.924, 8.689, 12.092], [0.707, 1.94, 7.345], [2.646, 5.812, 15.872], [5.08, 1.998, 7.414], [6.282, 7.34, 12.843], [8.947, 4.799, 22.388], [8.368, 2.34, 19.694], [3.577, 8.573, 14.708], [3.696, 2.212, 23.493], [7.196, 2.213, 23.495], [2.245, 2.302, 20.072], [5.445, 6.161, 23.868], [3.405, 7.048, 19.856], [0.241, 0.759, 18.684], [5.361, 10.348, 20.325], [5.313, 7.568, 20.121], [7.178, 0.61, 19.731], [0.192, 8.935, 22.112], [8.948, 3.356, 23.917], [3.695, 8.934, 22.109], [3.748, 5.647, 18.55], [6.957, 7.865, 16.402], [3.7, 6.213, 21.91], [7.168, 6.122, 18.441], [5.263, 10.145, 16.148], [7.19, 8.933, 22.11], [8.94, 10.047, 22.395], [7.194, 6.214, 21.91], [8.941, 0.913, 23.867], [7.188, 9.191, 18.723], [0.13, 2.239, 19.964], [5.443, 10.051, 22.398], [7.2, 3.684, 22.101], [1.945, 3.354, 23.911], [3.413, 9.426, 16.518], [4.864, 2.182, 19.292], [4.907, 2.182, 17.087], [3.407, 0.554, 17.717], [0.196, 6.215, 21.908], [5.448, 4.801, 22.386], [5.444, 0.916, 23.874], [0.192, 7.458, 23.498], [5.937, 4.658, 13.041], [3.694, 7.459, 23.498], [3.833, 8.078, 17.82], [8.94, 8.602, 23.922], [5.548, 4.519, 20.257], [0.145, 5.856, 19.66], [2.111, 5.126, 20.329], [7.259, 7.34, 19.988], [0.194, 2.211, 23.492], [1.943, 6.159, 23.864], [3.698, 3.683, 22.1], [1.944, 0.912, 23.865], [0.192, 0.964, 21.908], [1.956, 10.0, 20.295], [7.326, 4.05, 19.016], [7.19, 7.458, 23.499], [0.377, 3.83, 18.923], [10.265, 0.282, 16.803], [1.943, 10.046, 22.393], [3.528, 0.691, 19.771], [0.09, 9.137, 19.586], [0.137, 6.072, 17.703], [8.349, 3.903, 17.278], [8.813, 4.962, 20.254], [8.25, 2.825, 14.706], [3.702, 0.964, 21.91], [1.944, 8.602, 23.92], [3.679, 3.835, 19.488], [8.931, 10.2, 20.347], [7.191, 0.964, 21.911], [0.196, 3.684, 22.098], [5.441, 8.605, 23.927], [1.948, 4.798, 22.386], [8.944, 6.161, 23.866], [5.446, 3.358, 23.913], [5.287, 6.242, 17.151], [6.931, 9.669, 16.858], [9.12, 4.574, 13.107], [1.309, 9.958, 15.717], [10.306, 2.297, 16.393], [9.046, 6.633, 16.285], [5.755, 3.958, 17.513], [10.038, 9.014, 17.717], [0.365, 5.736, 13.107], [4.992, 6.155, 14.848], [8.579, 5.354, 11.164], [1.281, 4.358, 16.864], [10.451, 9.021, 11.466], [4.883, 3.054, 13.225], [6.382, 2.273, 12.131], [9.989, 10.258, 13.702], [9.319, 7.552, 19.948], [3.45, 4.19, 13.92], [1.447, 7.567, 19.678], [3.187, 3.251, 17.528], [8.209, 1.016, 13.408], [5.031, 2.267, 14.911]]}, "structure_after_r2SCAN": {"cell_angstrom": [10.5, 10.5, 29.0], "elements": "O O Si O O O O O O Si Si O Si Si Si O O O Si O O O Si O O O Si Si O O Si O O O Si O Si O O Si O O O O O Si O Si O Si Si O O Si Si Si O O O O O Si O O O O Si Si O O O O Hf O O Hf Hf O O Hf O O O Hf O O O O O O O O O Hf O O O Hf Hf O O Hf O Hf O O Hf O Hf O Hf O O O Hf O Hf Hf O O O O O Hf Hf O Hf Hf Hf Hf O O O O O O Hf O O O O Hf O O Ho Nb Ho O O Ho O O O O O Ho Ho Nb O O O O O O Ho O", "tags": "0111101110000010111110111110000101101110001000100110001101101110110101012112212111112221121122221122211112222121211112222211211211111122112222221111111111111111111111", "positions_angstrom": [[4.499, 5.243, 7.898], [2.16, 2.757, 9.436], [6.12, 6.227, 13.636], [1.157, 9.094, 13.038], [1.039, 7.27, 10.952], [5.368, 9.921, 7.728], [9.631, 4.917, 15.356], [5.836, 8.964, 10.674], [8.349, 8.652, 11.534], [0.792, 3.009, 8.548], [7.914, 2.068, 6.274], [8.447, 5.785, 8.407], [2.76, 0.124, 5.534], [0.438, 2.083, 5.763], [7.708, 5.221, 9.807], [2.792, 8.955, 5.12], [1.91, 4.726, 11.114], [6.294, 6.004, 9.744], [1.321, 6.011, 11.866], [7.863, 0.483, 15.736], [6.104, 1.403, 17.575], [0.823, 3.657, 5.379], [4.289, 8.55, 10.528], [5.912, 1.27, 9.691], [6.725, 10.076, 13.011], [8.209, 1.34, 10.749], [2.91, 3.56, 10.612], [3.788, 9.513, 7.921], [1.086, 4.467, 7.829], [6.609, 2.054, 5.269], [2.963, 7.455, 5.951], [4.016, 7.008, 10.054], [4.731, 3.863, 5.644], [2.615, 6.735, 12.988], [4.759, 5.686, 9.448], [4.02, 1.155, 5.115], [3.212, 5.822, 14.298], [0.145, 0.571, 10.839], [3.543, 8.919, 11.918], [8.201, 5.135, 6.95], [9.337, 1.757, 5.521], [6.716, 5.608, 6.381], [9.585, 2.676, 12.294], [8.079, 3.522, 6.978], [2.84, 0.066, 7.153], [6.01, 0.874, 8.143], [7.233, 3.619, 9.786], [5.057, 2.26, 5.801], [9.622, 5.495, 6.18], [9.771, 1.901, 10.878], [6.87, 2.246, 10.546], [3.342, 8.028, 7.428], [1.396, 0.926, 5.073], [5.08, 5.308, 6.368], [0.2, 9.348, 14.36], [8.688, 3.65, 15.841], [7.493, 1.018, 7.464], [3.452, 2.579, 11.818], [7.503, 6.048, 14.395], [1.676, 6.366, 5.968], [4.273, 4.349, 10.229], [2.665, 8.426, 13.117], [10.067, 2.895, 9.593], [4.261, 6.503, 5.57], [3.513, 9.531, 9.499], [9.913, 8.024, 14.668], [0.707, 5.04, 6.317], [6.815, 8.836, 12.002], [0.707, 1.94, 7.345], [2.473, 5.95, 15.678], [5.08, 1.998, 7.414], [6.121, 7.489, 12.674], [8.322, 5.152, 22.13], [7.805, 2.649, 19.47], [3.179, 8.668, 14.584], [3.071, 2.565, 23.235], [6.571, 2.566, 23.237], [1.661, 2.602, 19.808], [4.82, 6.514, 23.61], [2.787, 7.331, 19.578], [-0.324, 0.996, 18.357], [4.753, 10.646, 20.079], [4.695, 7.85, 19.88], [6.565, 0.924, 19.476], [-0.433, 9.289, 21.854], [8.324, 3.71, 23.659], [3.07, 9.288, 21.851], [3.09, 5.879, 18.285], [6.686, 8.147, 16.126], [3.075, 6.566, 21.652], [6.539, 6.416, 18.22], [4.872, 10.27, 15.907], [6.565, 9.287, 21.852], [8.315, 10.401, 22.137], [6.569, 6.568, 21.652], [8.316, 1.266, 23.61], [6.583, 9.487, 18.504], [-0.466, 2.484, 19.638], [4.818, 10.404, 22.14], [6.575, 4.038, 21.844], [1.32, 3.707, 23.653], [3.012, 9.642, 16.345], [4.332, 2.482, 19.1], [4.414, 2.454, 16.908], [3.004, 0.806, 17.472], [-0.429, 6.568, 21.65], [4.823, 5.154, 22.128], [4.819, 1.269, 23.616], [-0.432, 7.811, 23.24], [5.782, 4.811, 12.891], [3.069, 7.812, 23.24], [3.296, 8.289, 17.653], [8.315, 8.956, 23.664], [4.931, 4.854, 20.018], [-0.443, 6.164, 19.417], [1.497, 5.453, 20.08], [6.635, 7.669, 19.726], [-0.431, 2.565, 23.234], [1.318, 6.512, 23.606], [3.073, 4.036, 21.842], [1.319, 1.266, 23.607], [-0.433, 1.317, 21.65], [1.336, 10.35, 20.032], [6.766, 4.361, 18.793], [6.565, 7.812, 23.241], [-0.206, 4.132, 18.674], [9.786, 0.544, 16.386], [1.318, 10.399, 22.135], [2.935, 0.99, 19.519], [-0.54, 9.454, 19.251], [-0.257, 6.433, 17.481], [7.837, 4.194, 17.087], [8.209, 5.306, 20.002], [7.905, 3.132, 14.527], [3.077, 1.317, 21.653], [1.319, 8.955, 23.663], [3.098, 4.109, 19.283], [8.345, 10.528, 20.08], [6.566, 1.318, 21.653], [-0.429, 4.037, 21.84], [4.816, 8.959, 23.669], [1.323, 5.151, 22.128], [8.319, 6.514, 23.608], [4.822, 3.712, 23.655], [4.698, 6.437, 16.955], [6.543, 9.913, 16.602], [8.945, 4.7, 13.049], [1.029, 9.961, 15.699], [9.878, 2.578, 16.236], [8.697, 7.011, 16.051], [5.206, 4.269, 17.295], [9.309, 9.315, 17.337], [0.337, 5.581, 13.006], [4.769, 6.342, 14.644], [8.54, 5.488, 11.116], [0.891, 4.722, 16.702], [10.31, 9.004, 11.076], [4.734, 3.203, 13.102], [6.282, 2.39, 12.073], [9.815, 10.655, 14.079], [8.716, 7.871, 19.613], [3.279, 4.369, 13.667], [0.845, 7.925, 19.44], [2.657, 3.467, 17.326], [7.994, 1.224, 13.393], [4.75, 2.427, 14.772]]}, "notes_on_the_results": {"known_limit": "Where our DFT code holds a lanthanide's 4f shell in the core, it uses pslibrary's PAW files with an added f projector. That projector was set by agreement with VASP, so a repeat in VASP isn't wholly independent. "}, "run_times": ["melt and quench of 2 cells with the learned potential PET-MAD, 64 runs (166 atoms): 2,017 to 4,886 s each on 4 vCPUs (AMD EPYC, Intel Xeon).", "r²SCAN relaxation in our DFT code, 128 runs (166 atoms): 128 to 1,450 s each on 16 vCPUs (AMD EPYC, Intel Xeon).", "HSE06 single point in our DFT code, 4 runs (166 atoms): 413 to 630 s each on 16 vCPUs (AMD EPYC)."]}